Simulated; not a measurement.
{"formula": "Ni5CuB2", "space_group": "Immm", "property": "orbital make-up of the electronic states", "method": {"name": "r²SCAN, with Löwdin's projections of the states", "program": "our DFT code", "known_error": "In our tests on 61 crystals, our DFT code and VASP agreed within 0.05 eV on a centre and 1 point on a share nine times in ten, but another choice of orbitals often changes a share by 10 to 60% of itself, and typically moves a centre by 0.1 eV, or by 0.3 for an early metal's d and 0.7 for a metal's p."}, "notes": ["Our DFT code projects the states on free atoms' orbitals, made orthogonal by Löwdin's method, and our own script averages over energy, so counts and shares are approximate.", "A shell's centre is the mean energy of the middle 80% of its filled states, over all its element's atoms, and its marks are the means around their 10% and 90% points. Its count includes its share of the bonds, so a formally empty shell has one too.", "Energies are from the Fermi level, and states are counted down to −12 eV, or −17 for B 2p. A shell may have gaps between its marks, so its centre is a mean and needn't be a level. Weight in a distant band can pull a mark far out, and the centre too.", "Densities of states are of both spins, and are converged to about 5%, except beside narrow peaks and in dips. Those at the Fermi level are averaged over about 0.1 eV, so beside a steep edge they take in its tail.", "The rest of the states lies in shells that aren't named, such as most elements' outer s, or in no orbital, as between the atoms. Most metals' empty p shells aren't projected on, so their neighbours' counts and shares take in part of that weight."], "values": {"filled_shells": {"Ni 3d": {"electrons_per_atom": 8.8, "centre_eV": -2.28, "lower_mark_eV": -4.5, "upper_mark_eV": -0.8}, "Cu 3d": {"electrons_per_atom": 9.8, "centre_eV": -2.7, "lower_mark_eV": -3.9, "upper_mark_eV": -1.3}, "B 2p": {"electrons_per_atom": 2.7, "centre_eV": -4.76, "lower_mark_eV": -7.0, "upper_mark_eV": -2.3}}, "states_at_the_fermi_level_per_eV_per_atom": 0.4, "mean_states_per_eV_per_atom_in_ranges_from_the_fermi_level": {"−1.5 to 0 eV": 1.48, "−0.3 to 0 eV": 0.48, "0 to 0.3 eV": 0.39, "0 to 1.5 eV": 0.35}, "shares_at_the_fermi_level_percent": {"Ni 3d": 66, "B 2p": 10, "Cu 3d": 6, "the rest": 18}, "states_at_the_fermi_level_per_eV_per_atom_of_its_element": {"Ni 3d": 0.42, "Cu 3d": 0.19, "B 2p": 0.16}}, "structure": {"cell": {"a": 2.998, "b": 5.04, "c": 10.309}, "sites": [["Ni", "2a", 0, 0, 0], ["Ni", "8l", 0, 0.2526, 0.3482], ["Cu", "2d", 0.5, 0, 0.5], ["B", "4i", 0, 0, 0.1973]], "relaxed_in": "r²SCAN", "starting_structure": "a calculated one from the Alexandria database"}, "ground_state": {"method": "r²SCAN", "program": "our DFT code", "energy_above_hull_meV_per_atom": 86, "magnetic_order": "none"}, "notes_on_the_results": {"notes": ["Within 1.5 eV of the Fermi level the density of states, per eV and atom and averaged over about 0.1 eV, is highest (2.81) at −1.25 eV. It stays above half of that from −1.88 to −0.98 eV, which reaches beyond those 1.5 eV. Within 1.5 eV of the Fermi level it is lowest (0.27) at +1.25 eV."]}, "run_times": {"this_property": ["Our DFT code, r²SCAN single point with density of states (8 atoms, 12×12×12 k-mesh, 23×23×23 k-mesh for the density of states): 41 s on 16 vCPUs (AMD EPYC)."]}}